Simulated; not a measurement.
{"formula": "MnH2P4O12", "space_group": "P2_1/c", "property": "magnetic ground state among collinear orders", "method": {"name": "r²SCAN+U (U = 1.7 eV on Mn)", "program": "dft", "known_error": "On oxides and halides with a U in our tests, it told rightly whether a magnet has a net moment or is an antiferromagnet in 158 of 184, missed measured ordered moments by 0.3 μB on average, and gave an order to 10 of 11 that really have none. Its competing phases and elements may have used any of our builds. Put on one zero, their energies agreed within 0.13 meV per atom in nine of ten, but about one magnetic run in fifty ended in another state."}, "notes": ["The moments are spins alone, and a site's is that within a sphere whose radius is about 0.4 of its atom's shortest bond.", "In our tests on oxides of divalent Mn or Ni, the gap in r²SCAN with a U was mostly too narrow, by up to 1.8 eV."], "caution": "Some of these results are doubtful; see the notes after them.", "structure": {"cell": {"a": 5.475, "b": 9.264, "c": 8.826, "beta": 92.34}, "sites": [["Mn", "2a", 0, 0, 0], ["H", "4e", 0.1693, 0.0418, 0.3314], ["P", "4e", 0.2832, 0.7178, 0.7941], ["P", "4e", 0.3762, 0.2216, 0.4467], ["O", "4e", 0.1321, 0.6827, 0.3809], ["O", "4e", 0.1582, 0.1233, 0.4079], ["O", "4e", 0.1728, 0.5863, 0.7204], ["O", "4e", 0.3195, 0.1239, 0.9594], ["O", "4e", 0.4223, 0.6875, 0.1724], ["O", "4e", 0.5067, 0.6557, 0.9008]], "relaxed_in": "r²SCAN+U (U = 1.7 eV on Mn)", "starting_structure": "a guess, made by putting other elements into another crystal's structure, and relaxing or resizing it with learned potentials"}, "values": {"magnetic_order": "antiferromagnetic", "kind_of_order_is_decided_in_this_method": true, "net_moment_μB_per_formula_unit": 0.0, "site_moments_μB": {"Mn": [4.28, -4.28]}, "list_of_orders": [{"order": "the ground state's order (spins opposed in none of the Mn–Mn pairs at 5.48 Å and all at 6.40 Å)", "energy_meV_per_magnetic_atom": -0.8}, {"order": "spins opposed in all of the Mn–Mn pairs at 5.48 Å and all at 6.40 Å", "energy_meV_per_magnetic_atom": -0.8}, {"order": "spins opposed in none of the Mn–Mn pairs at 5.48 Å and half at 6.40 Å", "energy_meV_per_magnetic_atom": -0.4}, {"order": "spins opposed in all of the Mn–Mn pairs at 5.48 Å and half at 6.40 Å", "energy_meV_per_magnetic_atom": -0.4}, {"order": "parallel spins", "energy_meV_per_magnetic_atom": 0}]}, "ground_state": {"method": "r²SCAN+U", "program": "dft", "energy_above_hull_meV_per_atom": 0}, "notes_on_the_results": {"notes": ["By their coarse meshes of k-points, the list's energies can be several meV off.", "The lowest orders that were compared lie within 1 meV per magnetic atom of each other, so in this method the crystal would order only below about 10 K, if at all, unless other pairs of spins couple more strongly.", "Spins are parallel out to 5.48 Å, and opposed in all of the Mn–Mn pairs at 6.40 Å and in all at 8.30 Å. The spins form alternating (010) layers, 4.6 Å apart.", "This is the lowest state found from six collinear starts. The list's distances and energies, per Mn, are from rougher runs with fewer k-points, on the structure relaxed from parallel spins. With the full k-points, and relaxed only where that promised a gain, this state lies 0.8 meV per Mn below parallel spins. Relaxing this order promised next to no gain, so its structure is the one to which the parallel start relaxed. The list leaves out further states, from 0.0 up."]}}